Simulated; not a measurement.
{"formula": "Ba3Mo2O6N2", "space_group": "R-3m", "property": "band gap under pressure", "method": {"name": "r²SCAN, from cells of slightly less and more volume with the shape and atoms relaxed, at 0 K", "program": "dft", "known_error": "In our tests of r²SCAN on nine mostly stiff crystals without moments, the gap's dE/d ln V was on average 1.0 eV from the measured one and its dE/dP 7 meV per GPa, though a soft crystal's error per GPa can be many times that."}, "notes": ["The remaining notes are on the crystal's structure and ground state.", "In a wide-gap oxide of Ti, V, Nb, Ta, Mo or W, the gap in r²SCAN is typically 0 to 15% below the measured edge of absorption, by our tests."], "caution": "Some of these results are doubtful; see the notes after them.", "structure": {"cell": {"a": 5.99, "c": 21.422}, "sites": [["Ba", "3a", 0, 0, 0], ["Ba", "6c", 0, 0, 0.2016], ["Mo", "6c", 0, 0, 0.4068], ["O", "18h", 0.167, 0.833, 0.1017], ["N", "6c", 0, 0, 0.3263]], "relaxed_in": "r²SCAN", "starting_structure": "a calculated one from the Materials Project"}, "values": {"gap_slope_with_pressure_meV_per_GPa": 4.0, "gap_slope_with_log_volume_eV": -0.29, "least_direct_gap_slope_with_log_volume_eV": 0.13, "hydrostatic_bulk_modulus_GPa": 72.9}, "ground_state": {"method": "r²SCAN", "program": "dft", "energy_above_hull_meV_per_atom": 9, "band_gap_eV": 3.45, "magnetic_order": "none"}, "notes_on_the_results": {"notes": ["With 2% less and more volume (steps of 0.02 in ln V), and the shape and atoms relaxed, the pressure changes by +1.53 and −1.39 GPa, which is a bulk modulus of 72.9 GPa. Each 1% of volume changes a by 0.43% and c by 0.14%.", "The r²SCAN gap changes by +5 meV when squeezed and by −6 meV when stretched, so dE/d ln V is −0.29 eV and dE/dP is 4.0 meV per GPa.", "The least direct gap changes by −3 meV when squeezed and by +2 meV when stretched, so its dE/d ln V is 0.13 eV and its dE/dP is −1.8 meV per GPa.", "A slope of under 1 eV in the volume is within the method's error, so even its sign is unsure.", "The remaining notes are on the crystal's structure and ground state.", "The crystal lies 9 meV per atom above another structure of this formula, one from our own calculations in space group C2."]}, "run_times": {"this_property": ["r²SCAN relaxation in a fixed cell, 5 runs (13 atoms, 196 k-points): from 6 s (1 step) to 13 s (6 steps) on 16 vCPUs (AMD EPYC), summing to 48 s.", "r²SCAN single point with band energies, 3 runs (13 atoms, 50 k-points, bands at 28 k-points): 9 to 10 s each on 4 vCPUs (AMD EPYC), summing to 28 s.", "Together these used 15 vCPU-minutes."]}}